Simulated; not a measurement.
{"formula": "Sr3Pd2Au", "space_group": "Cmmm", "property": "relaxed structure and formation energy", "method": {"name": "r²SCAN", "program": "dft", "known_error": "On alloys and other crystals with few anions or none in our tests, it missed measured formation enthalpies by 0.05 eV per atom and volumes by 1.5% on average. Its competing phases and elements may have used any of our builds. Put on one zero, their energies agreed within 0.13 meV per atom in nine of ten, but about one magnetic run in fifty ended in another state."}, "notes": ["A learned potential took the relaxation's first steps, and DFT finished it. No distortion of lower symmetry was looked for, except any that an order of spins or orbitals brings, so the crystal may be unstable against one.", "The values with spin–orbit coupling rest on a further run, with no atom moved. All the others leave it out.", "The hull is built from a list of measured and predicted phases of these elements, in the same method. Most of those were relaxed by a learned potential and then loosely by DFT, which in a few left the potential's cell as it was.", "In our tests the cohesive energies of 22 transition metals missed by 0.4 eV per atom on average, and a compound carries its elements' errors in proportion.", "The states at the Fermi level are averaged over about 0.1 eV.", "A label such as Sr1 counts that element's sites, in the structure's order.", "The formation energy is relative to fcc Sr (ferromagnetic in r²SCAN, unlike the real metal; the moments lower that metal by about 8 meV per Sr atom), fcc Pd (ferromagnetic in r²SCAN, unlike the real metal; the moments lower that metal by about 10 meV per Pd atom) and fcc Au.", "Our list of phases has no other structure of this formula, so none was compared."], "structure": {"cell": {"a": 5.301, "b": 15.796, "c": 3.753}, "sites": [["Sr", "2a", 0, 0, 0], ["Sr", "4i", 0, 0.3298, 0], ["Pd", "4j", 0, 0.1661, 0.5], ["Au", "2c", 0.5, 0, 0.5]], "relaxed_in": "r²SCAN", "before_relaxation": {"source": "a calculated one from the Alexandria database", "space_group": "Cmmm", "cell": {"a": 5.329, "b": 15.955, "c": 3.797}, "sites": [["Sr", "2a", 0, 0, 0], ["Sr", "4i", 0, 0.3297, 0], ["Pd", "4j", 0, 0.1662, 0.5], ["Au", "2c", 0.5, 0, 0.5]]}}, "values": {"formation_energy_eV_per_atom": -0.629, "energy_above_hull_meV_per_atom": 64, "cohesive_energy_eV_per_atom": 3.46, "band_gap_eV": 0.0, "states_at_fermi_level_per_eV_per_atom": 0.35, "unenhanced_sommerfeld_coefficient_mJ_per_K2_per_mol_of_atoms": 0.83, "density_g_per_cm3": 7.11, "volume_Å3_per_atom": 26.18, "magnetic_order": "none", "formation_energy_with_spin_orbit_eV_per_atom": -0.621, "band_gap_with_spin_orbit_eV": 0.0, "states_at_fermi_level_with_spin_orbit_per_eV_per_atom": 0.36, "dimensions_of_bonding": 3, "is_polar": false, "nearest_neighbours_Å": {"Sr–Pd": 3.2, "Sr–Au": 3.25}, "neighbours": {"Sr1": "4 Pd at 3.23 Å, 4 Au at 3.25 Å and 6 Sr (2 at 3.75 and 4 at 3.78 Å)", "Sr2": "6 Pd (2 at 3.20 and 4 at 3.25 Å), 2 Au at 3.28 Å and 6 Sr (2 at 3.66, 2 at 3.75 and 2 at 3.78 Å)", "Pd": "8 Sr (2 at 3.20, 2 at 3.23 and 4 at 3.25 Å)", "Au": "8 Sr (4 at 3.25 and 4 at 3.28 Å)"}, "shortest_distances_of_other_pairs_Å": {"Pd–Au": 3.73, "Pd–Pd": 3.75, "Au–Au": 3.75}, "lowest_mixture_of_other_formulas": [{"formula": "Sr4Pd3Au", "space_group": "Pmm2", "share_of_atoms": 0.667, "formation_energy_eV_per_atom": -0.672, "structure_is_from": "Alexandria"}, {"formula": "Sr2PdAu", "space_group": "P2_1/m", "share_of_atoms": 0.333, "formation_energy_eV_per_atom": -0.735, "structure_is_from": "Alexandria"}], "energy_above_that_mixture_meV_per_atom": 64}, "notes_on_the_results": {"notes": ["No lower state came from starting with parallel spins."]}, "run_times": {"relaxation_and_ground_state": ["The learned potential PET-MAD, first guess at the structure, which DFT may not use (6 atoms): 11 s on 4 vCPUs (AMD EPYC).", "r²SCAN single point, 5 runs (6 atoms): from 8 s (240 k-points, light settings) to 17 s (240 k-points, spin-polarised, light settings) on 4 vCPUs, summing to 63 s.", "r²SCAN relaxation (6 atoms, 240 k-points, 4 steps): 15 s on 4 vCPUs (AMD EPYC).", "r²SCAN relaxation (6 atoms, 560 k-points, 4 steps): 13 s on 16 vCPUs (AMD EPYC).", "r²SCAN single point with band energies (6 atoms, 288 k-points, bands at 236 k-points): 7 s on 16 vCPUs (AMD EPYC).", "r²SCAN single point with density of states (6 atoms, 140 k-points, 1,120-point k-mesh for the density of states): 21 s on 4 vCPUs (Intel Xeon).", "r²SCAN+SOC single point with density of states (6 atoms, 140 k-points, 1,120-point k-mesh for the density of states): 20 s on 16 vCPUs (AMD EPYC).", "Together these used 18 vCPU-minutes."]}}